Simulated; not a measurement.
{"title": "Selective deposition: binding and first reactions of SiH₃(nBu) [butylsilane] on bare Ru(0001)", "notation": "A star marks what is bound to the surface. nBu is butyl.", "series": [{"series": "Selective deposition: SiH₃(nBu) [butylsilane] on each surface", "what_changes": "the surface"}, {"series": "Selective deposition: each inhibitor on bare Ru(0001)", "what_changes": "the inhibitor"}], "method": {"slab": "The slab was cut from the bulk crystal, with 4 atomic layers. The lowest 2 are held at the bulk's places. For this record DFT relaxed all but the 32 held atoms of the slab's 64 (Ru₆₄), in a periodic cell of 10.79 by 10.79 Å at 120° (1.01 nm²) that is 27.5 Å high.", "dft": "Plane-wave PAW DFT, with a cutoff of 510 eV (around which the plane waves fade out), a 3×3 mesh of k-points shifted from Γ by 0.5 and 0.5 of a step, Gaussian smearing of 0.2 eV and a dipole correction. Each gas is one molecule in a box, at the same cutoff. Structures were converged on r²SCAN+rVV10's own forces, to 0.03 eV/Å unless a doubt says otherwise, by our optimiser, in which a learned potential only chooses the next point. Each energy is then a single point with a search for lower electronic states, magnetic ones included. The values in optB88-vdW, rev-vdW-DF2 and RPBE are such single points on r²SCAN+rVV10's structures, and not those methods' own minima or saddles. RPBE has no dispersion term, so can put a state that dispersion binds, as it does a large adsorbed molecule, far too high.", "search_for_poses": "Poses of the whole molecule were proposed by the learned potential PET-MAD-S 1.6.0 and another learned potential, from 240 starts and by brief heating. DFT relaxed 5 of the lowest. The bound state is the lowest that stayed whole, of those and of the reactions' own starts, and a lower one may exist.", "search_for_reactions": "The sorts of reaction were chosen by rule, from the molecule's groups and the face's sites. Each was searched with the potential PET-MAD (PET-MAD-S 1.6, learned from r²SCAN without spin), with D3(BJ) added, from many docked starts at a few sites of each kind and from the lowest poses, by climbing from half-made bonds and by driving them. DFT followed the likeliest paths of the likeliest sorts, going by their tops and by how firmly their products are held. A product is its own path's, and a lower one may lie at another site. A saddle has a negative curvature in DFT, and was followed down on both sides. No barrier was searched for between the gas, the bound state and a path's own start. A lower path, or another reaction altogether, may exist.", "warnings": "The optimiser's points go through the program's interface for dynamics, which can warn of a trajectory's energy whenever the search jumps to an unrelated structure. A real change of electronic state at a given structure shows against its single point, and is then listed as a doubt.", "states": "All of these are r²SCAN+rVV10's, unless a key names another method. An atom's number is its place in the cell, and a bonded neighbour is any atom within about 1.3 times the sum of the covalent radii, which at a saddle can be a mere contact. Energies count from the surface before the step, with any arriving gas far away. An imaginary wavenumber is from DFT's curvature along a direction that the optimiser's model gave, so its size is a lower limit. The dipole is the whole cell's, and is positive where its positive end is on top. Positions are those of the molecule and the atoms that hold it, with the vacuum along +z."}, "known_errors": ["This method's transition states missed our check against measurements: r²SCAN+rVV10 put 18 of 19, mostly of small molecules on silicon and metals, lower against the gas than experiments do, and was off by 0.38 eV on average (76% of their mean size, or 3.7 decades in a rate at 250 °C), and rev-vdW-DF2 by 0.30 eV (59%). A second check judged r²SCAN+rVV10's mean errors by pass marks that we fixed beforehand. Its measurements are mostly of small molecules, and its desorptions mostly of weakly bound ones, near 200 K. The 55 free-energy barriers to desorption from metals were 22% off, mostly too high, which passes, but is no better than guessing one value for all (rev-vdW-DF2 was 30% off, mostly too low, and misses). Without Au and Ag r²SCAN+rVV10's error is 32%, which would miss. The 31 on bare oxides and graphite were 18% off, which passes (rev-vdW-DF2 was 29% off, and misses). The 20 prefactors of desorption were 1.5 decades off, mostly too high, which only just passes, but is no better than guessing one value for all. The 16 free-energy barriers to a first reaction on metals were 26% off, mostly too low, which misses (rev-vdW-DF2 was 26% off, mostly too low, and misses). The 14 free-energy barriers to a layer's decomposition on metals were 51% off, mostly too high, which misses, and is no better than guessing one value for all (rev-vdW-DF2 was 50% off, and misses). The worst was four times too high, in a perfect layer that left its fragments no free site, and 3 more layers gave no value. The 10 chances that a precursor reacts at a collision were 4.2 decades off, too high in 8, which misses, and is no better than guessing one value for all (rev-vdW-DF2 was 4.0 decades off, too high in 8, and misses). About half of those references are our estimates from the dose that saturates a face, whereas the calculation is for its best site. The 12 chances that H₂ or CH₄ reacts at a collision with a metal were 1.6 decades off, too high in 12, which passes (rev-vdW-DF2 was 1.0 decades off, too high in 10, and passes). The 43 full layers' densities were 27% off, which misses. On metals the outcome was right for 42 of 43 molecules that react on heating, and 18 of 27 that leave whole, which misses. Another 5 of its slowest cases hadn't ended. No rate was checked for a precursor of Mo, Ru or Hf, on a native oxide, or for any precursor on a layer.", "In r²SCAN+rVV10, 39 bound states moved by 0.02 eV on average (1% of the binding), and by 0.2 eV at most. The tops of 34 fastest reactions moved by 0.11 eV (11% of the barrier): four were lower by 0.1 to 0.5 eV, and three were higher, the worst by 0.8 and 1.2 eV. Once a slower reaction's top fell by 0.5 eV, which made it the fastest. Both searches share their potentials and their rules for sites, so they can miss the same path.", "Outside the rates, energies are electronic ones, extrapolated to no smearing, with no zero-point, thermal or entropy terms and no spin–orbit coupling. They hold for this slab and coverage, and the slab's size wasn't varied for this case.", "The face is one ideal slab, without steps, defects or impurities other than any that its description names, and it carries one such molecule in each cell.", "These are calculated steps on ideal slabs, and no forecast of whether or where a film grows, even where the methods agree. A rule that we built on such steps called 22 of 50 published cases of selective deposition rightly (44%), where always saying “no selectivity” gets 25."], "binding": {"relaxed_poses_above_the_lowest_in_r²SCAN+rVV10_eV": "0.00 (it reacted), 0.16 (it reacted), 0.16 (it reacted), 0.92 (it reacted), 1.05 (it reacted). These are the relaxations' own energies, before any search for a lower magnetic state."}, "reactions": [{"sort": "scission of its Si–H bond", "equation": "SiH₃(nBu) → SiH₂(nBu)* + H*", "reacting_bonds": {"where_the_path's_search_began": "over one Ru atom", "bonds_to_break": ["Si65–H66"], "pairs_that_the_search_drew_together": ["Si65–Ru55", "H66–Ru55"]}, "outcome": "No barrier was found along this path. DFT followed it downhill to the reacted state. It starts 0.35 eV below the reactants apart, with the gas's nearest atom 3.0 Å from one of the surface's.", "doubts": ["Some of these results are doubtful; see the notes after them."], "values": [{"quantity": "reaction energy with all the products on the surface, from the reactants apart", "eV": {"r²SCAN+rVV10": -4.11, "optB88-vdW": -3.3, "rev-vdW-DF2": -3.54, "RPBE": -2.18}, "agreement": "The slab's 3 methods with dispersion agree on the sign, and span 0.81 eV, or 20% of r²SCAN+rVV10's value. RPBE, without dispersion, has the same sign as r²SCAN+rVV10."}], "states": [{"state": "the path's start", "is": "no minimum, but the point from which DFT's free relaxation began, as the potential's search placed it", "energy_eV": -0.35, "lengths_Å": {"Si65–H66": 1.5, "Si65–Ru55": 3.89, "H66–Ru55": 2.95}}, {"state": "the path's end", "is": "a minimum", "energy_eV": -4.11, "lengths_Å": {"Si65–H66": 3.11, "Si65–Ru55": 2.33, "H66–Ru55": 1.8}, "bonded_neighbours_Å": {"Ru55": "H66 1.80, Si65 2.33, 9 Ru at 2.61 to 2.84", "Si65": "H68 1.83, C72 1.87, Ru55 2.33, Ru56 2.35, Ru51 2.37", "H66": "Ru55 1.80, Ru59 1.94, Ru54 1.95"}, "bader_charges_e": {"Ru55": -0.21, "Si65": 1.73, "H66": -0.27, "sum over the atoms from the gas": 0.15}, "work_function_eV": 4.32, "dipole_e_Å": 0.47, "other_bonds_since_the_reactants": "Ru51–Si65, Ru51–H68, Ru54–H66, Ru56–Si65, Ru56–H67 and Ru59–H66 formed, and Si65–H67 and Si65–H68 parted"}], "positions_Å": {"the path's end": "Ru51 -1.42 5.42 12.40; Ru54 2.69 3.10 12.31; Ru55 1.40 5.41 12.36; Ru56 -0.01 7.87 12.38; Ru59 4.06 5.46 12.31; Si65 0.05 6.24 14.07; H66 2.67 4.70 13.43; H67 -0.15 8.15 14.00; H68 -1.61 5.47 14.08; C69 4.03 7.68 16.06; C70 2.55 7.63 15.75; C71 1.89 6.34 16.23; C72 0.39 6.22 15.92; H73 4.56 6.85 15.59; H74 4.21 7.62 17.14; H75 4.48 8.61 15.70; H76 2.42 7.72 14.65; H77 2.03 8.50 16.17; H78 2.04 6.25 17.31; H79 2.42 5.49 15.78; H80 -0.01 5.29 16.31; H81 -0.17 7.04 16.39"}, "notes_on_the_results": {"doubts": ["By the path's end, Ru51–Si65, Ru51–H68, Ru56–Si65 and Ru56–H67 formed, and Si65–H67 and Si65–H68 parted too. The energies include that."]}}, {"sort": "scission of one of its C–H bonds", "equation": "SiH₃(nBu) → C₄H₁₁Si* + H*, by C–H scission", "reacting_bonds": {"where_the_path's_search_began": "at a C bonded to one C, two H and one Si, over one Ru atom", "bonds_to_break": ["C72–H80"], "pairs_that_the_search_drew_together": ["H80–Ru55", "C72–Ru55"]}, "outcome": "One saddle was found on the path.", "doubts": ["Some of these results are doubtful; see the notes after them."], "values": [{"quantity": "energy of the highest saddle, from the reactants apart", "eV": {"r²SCAN+rVV10": -2.71, "optB88-vdW": -1.93, "rev-vdW-DF2": -2.2, "RPBE": -0.5}, "agreement": "The slab's 3 methods with dispersion agree on the sign, and span 0.78 eV, or 29% of r²SCAN+rVV10's value. RPBE, without dispersion, has the same sign as r²SCAN+rVV10."}, {"quantity": "largest rise to a saddle on the path itself", "definition": "The energy of the saddle less that of the path's start. It isn't that of the equation as written, since other bonds have changed too (in the path's start, Ru55–Si65, Ru56–Si65, Ru56–H67, Ru60–Si65 and Ru60–H68 formed, and Si65–H67 and Si65–H68 parted).", "eV": {"r²SCAN+rVV10": 0.42, "optB88-vdW": 0.48, "rev-vdW-DF2": 0.4, "RPBE": 0.54}, "agreement": "The slab's 3 methods with dispersion span 0.08 eV, or 19% of r²SCAN+rVV10's value."}, {"quantity": "reaction energy with all the products on the surface, from the reactants apart", "eV": {"r²SCAN+rVV10": -2.97, "optB88-vdW": -2.18, "rev-vdW-DF2": -2.44, "RPBE": -0.68}, "agreement": "The slab's 3 methods with dispersion agree on the sign, and span 0.79 eV, or 27% of r²SCAN+rVV10's value. RPBE, without dispersion, has the same sign as r²SCAN+rVV10."}], "states": [{"state": "the saddle", "is": "a saddle", "energy_eV": -2.71, "lengths_Å": {"C72–H80": 1.63, "H80–Ru55": 1.69, "C72–Ru55": 2.27}, "imaginary_wavenumber_per_cm": 894, "bonded_neighbours_Å": {"Ru55": "H80 1.69, C72 2.27, 9 Ru at 2.63 to 2.75, Si65 2.70", "C72": "H81 1.09, C71 1.52, Si65 1.88, Ru55 2.27", "H80": "Ru55 1.69"}, "bader_charges_e": {"Ru55": 0.1, "C72": -0.86, "H80": -0.07, "sum over the atoms from the gas": -0.03}, "work_function_eV": 4.31, "dipole_e_Å": 0.47, "other_bonds_since_the_reactants": "Ru55–Si65, Ru56–Si65, Ru56–H67, Ru60–Si65 and Ru60–H68 formed, and Si65–H67 and Si65–H68 parted"}, {"state": "the path's end", "is": "a minimum", "energy_eV": -2.97, "lengths_Å": {"C72–H80": 2.32, "H80–Ru55": 1.8, "C72–Ru55": 2.21}, "bonded_neighbours_Å": {"Ru55": "H80 1.80, C72 2.21, 9 Ru at 2.66 to 2.79, Si65 2.76", "C72": "H81 1.09, C71 1.52, Si65 1.85, Ru55 2.21", "H80": "Ru55 1.80, Ru50 1.81, Ru54 1.90"}, "bader_charges_e": {"Ru55": 0.18, "C72": -0.92, "H80": -0.23, "sum over the atoms from the gas": -0.25}, "work_function_eV": 4.42, "dipole_e_Å": 0.41, "other_bonds_since_the_reactants": "Ru50–H80, Ru54–H80, Ru55–Si65, Ru56–Si65, Ru56–H67, Ru60–Si65 and Ru60–H68 formed, and Si65–H67 and Si65–H68 parted"}], "notes_on_the_results": {"doubts": ["By the path's start, Ru55–Si65, Ru56–Si65, Ru56–H67, Ru60–Si65 and Ru60–H68 formed, and Si65–H67 and Si65–H68 parted too. The energies include that."]}}], "rates": {"about": "Rates are by transition-state theory, from each named method's energies on r²SCAN+rVV10's structures, with a value for each temperature. The spread is the range of the methods' logarithms. rev-vdW-DF2 and optB88-vdW are close kin, so their agreement shows little. Gases are ideal, with their translation, rigid rotation, symmetry number and spin. Calculated vibrations are r²SCAN+rVV10's harmonic ones, of the whole molecule and of the surface's light atoms that it engages. A small imaginary one counts as real, and any under 50 cm⁻¹ is raised to that. Estimated vibrations come from a rule of ours, which turns a gas's rigid motions into soft vibrations and is fitted to calculated ones, so their prefactors are only typical ones. On 919 calculated states, most of them outside that fit, it misses the free energy's thermal part by 12% on average (about 13-fold in a rate at 280 °C), and by far more with bulky ligands, so it's shifted to match a like calculated state where there is one. Every site is taken to cover 0.2 nm², to match the calculated one, to ignore its neighbours and to trap each molecule that strikes it while it's empty. Desorption follows from that by detailed balance. “At once” marks a constant over kT/h, about 10¹³ s⁻¹, where this theory fails and no spread is given. A reaction's rate is how fast an unreacted site is converted for good, if that were its only reaction. A product can fall back until its by-product leaves, or until a further step uses it up, which is assumed to take a second. Only the time that a site spends unreacted is counted, so a rate can exceed that step's. An H atom that splits off an arriving molecule on a metal is assumed not to return. The rate includes the wait for a molecule, so it can't exceed the collisions, and methods that all reach that limit may still differ on the barrier. Tunnelling, other conformers and a weakly bound molecule's free gliding are left out, so the spread isn't the whole error. These are single steps on an ideal face, and not rates of growth.", "celsius": [150, 250, 350, 450], "gas_pressure_Pa": 10, "log10_collisions_with_a_site_per_second": [4.4, 4.4, 4.4, 4.3], "reactions": [{"equation": "SiH₃(nBu) → SiH₂(nBu)* + H*", "note": "No barrier was found on the path to its product, so its rate is an upper limit.", "vibrations": "calculated", "log10_chance_that_a_colliding_molecule_reacts_before_it_leaves": {"r²SCAN+rVV10": [0.0, 0.0, 0.0, 0.0], "rev-vdW-DF2": [0.0, 0.0, 0.0, 0.0], "optB88-vdW": [0.0, 0.0, 0.0, 0.0], "spread": [0.0, 0.0, 0.0, 0.0]}, "log10_rate_per_site_per_second_if_it_were_the_only_reaction": {"r²SCAN+rVV10": [4.4, 4.4, 4.4, 4.3], "rev-vdW-DF2": [4.4, 4.4, 4.4, 4.3], "optB88-vdW": [4.4, 4.4, 4.4, 4.3], "spread": [0.0, 0.0, 0.0, 0.0]}}, {"equation": "SiH₃(nBu) → C₄H₁₁Si* + H*, by C–H scission", "vibrations": "estimated", "log10_rate_per_site_per_second_if_it_were_the_only_reaction": {"r²SCAN+rVV10": [4.4, 4.4, 4.4, 4.3], "rev-vdW-DF2": [4.4, 4.4, 4.4, 4.3], "optB88-vdW": [4.4, 4.4, 4.4, 4.3], "spread": [0.0, 0.0, 0.0, 0.0]}}]}, "notes_on_the_results": {"doubts": ["No bound state of the whole molecule was found, as the poses that DFT relaxed reacted."]}, "run_times": ["placing of the adsorbate's starts, by geometry alone: 3 s on 4 vCPUs (AMD EPYC).", "relaxations with a learned potential, and not DFT (81 atoms): 39 s on one shared H100.", "search for poses with the learned potential PET-MAD-S 1.6.0 and D3 (81 atoms): 1,534 s on 16 vCPUs (AMD EPYC).", "r²SCAN+rVV10 relaxation, with the learned potential PET-MAD choosing the steps, 6 runs (64 to 81 atoms): 88 to 1,124 s each on 16 vCPUs (AMD EPYC).", "r²SCAN+rVV10 single point, with a search for lower electronic states, 6 runs (64 to 81 atoms): 700 to 1,948 s each on 16 vCPUs (AMD EPYC, Intel Xeon).", "r²SCAN+rVV10 relaxation of a molecule in the DFT code, with the learned potential PET-MAD choosing the steps (17 atoms): 23 s on 8 vCPUs (AMD EPYC).", "r²SCAN+rVV10 single point of a molecule in the DFT code, with a search for lower electronic states (17 atoms): 24 s on 8 vCPUs (AMD EPYC).", "search for the step's paths with the learned potential PET-MAD and D3(BJ), 2 runs (81 atoms): 2,721 to 3,710 s each on 16 vCPUs (AMD EPYC).", "r²SCAN+rVV10 search for saddles and their ends in the DFT code, with the learned potential PET-MAD choosing the steps, 2 runs (81 atoms): 1,027 to 1,940 s each on 32 vCPUs (Intel Xeon).", "anneals by molecular dynamics, and relaxations with a learned potential, and not DFT, 2 runs (81 atoms): 59 to 69 s each on one shared H100.", "rev-vdW-DF2 single point of a molecule in the DFT code, with a search for lower electronic states (17 atoms): 69 s on 8 vCPUs (Intel Xeon).", "optB88-vdW single point of a molecule in the DFT code, with a search for lower electronic states (17 atoms): 72 s on 8 vCPUs (Intel Xeon).", "RPBE single point of a molecule in the DFT code, with a search for lower electronic states (17 atoms): 44 s on 8 vCPUs (Intel Xeon).", "rev-vdW-DF2 single point, with a search for lower electronic states, 2 runs (64 to 81 atoms): 237 to 284 s each on 16 vCPUs (AMD EPYC).", "optB88-vdW single point, with a search for lower electronic states, 2 runs (64 to 81 atoms): 221 to 580 s each on 16 vCPUs (AMD EPYC, Intel Xeon).", "RPBE single point, with a search for lower electronic states, 2 runs (64 to 81 atoms): 198 to 862 s each on 16 vCPUs (AMD EPYC, Intel Xeon).", "rev-vdW-DF2 single points on 3 structures in the DFT code, with a search for lower electronic states (81 atoms): 2,588 s on 16 vCPUs (Intel Xeon).", "optB88-vdW single points on 3 structures in the DFT code, with a search for lower electronic states (81 atoms): 1,200 s on 16 vCPUs (Intel Xeon).", "RPBE single points on 3 structures in the DFT code, with a search for lower electronic states (81 atoms): 2,833 s on 16 vCPUs (Intel Xeon).", "r²SCAN+rVV10 force constants by finite differences in the DFT code, 2 runs (81 atoms): 2,400 to 6,722 s each on 16 vCPUs (AMD EPYC, Intel Xeon).", "r²SCAN+rVV10 force constants by finite differences in the DFT code (17 atoms): 900 s on 8 vCPUs (Intel Xeon)."]}